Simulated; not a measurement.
{"formula": "Ca2YZn", "space_group": "P4mm", "property": "a calculation that gave no result", "of": {"calculation": "magnetocrystalline anisotropy", "settings": {"functional": "r2SCAN", "self-consistent": false}}, "method": {"name": "magnetocrystalline anisotropy, for the crystal as relaxed in r²SCAN", "program": "dft"}, "caution": "The crystal's structure or ground state is in some doubt; see the notes after the results.", "structure": {"cell": {"a": 3.658, "c": 9.47}, "sites": [["Ca", "1a", 0, 0, 0], ["Ca", "1b", 0.5, 0.5, 0.3329], ["Y", "1a", 0, 0, 0.6337], ["Zn", "1b", 0.5, 0.5, 0.799]], "relaxed_in": "r²SCAN", "starting_structure": "a calculated one from the Alexandria database"}, "ground_state": {"method": "r²SCAN", "program": "dft", "energy_above_hull_meV_per_atom": 60, "magnetic_order": "ferromagnetic"}, "notes_on_the_results": {"notes": ["The anisotropy is not settled, since the spins' response to spin–orbit coupling could not be solved.", "The remaining notes are on the crystal's structure and ground state.", "DFT often gives a metal weak moments that the real one lacks, so this one's may not be real."]}, "run_times": {"this_calculation": ["r²SCAN single point with force-theorem magnetic anisotropy, stopped by an error (4 atoms, 288 k-points, spin-polarised): 37 s on 16 vCPUs (AMD EPYC)."]}}